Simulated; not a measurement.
{"formula": "Y3Ag4Zn4", "space_group": "Immm", "property": "relaxed structure and formation energy", "method": {"name": "r²SCAN", "program": "dft", "known_error": "On alloys and other crystals with few anions or none in our tests, it missed measured formation enthalpies by 0.05 eV per atom and volumes by 1.5% on average. Its competing phases and elements may have used any of our builds. Put on one zero, their energies agreed within 0.13 meV per atom in nine of ten, but about one magnetic run in fifty ended in another state."}, "notes": ["A learned potential took the relaxation's first steps, and DFT finished it. No distortion of lower symmetry was looked for, except any that an order of spins or orbitals brings, so the crystal may be unstable against one.", "The hull is built from a list of measured and predicted phases of these elements, in the same method. Most of those were relaxed by a learned potential and then loosely by DFT, which in a few left the potential's cell as it was.", "In our tests the cohesive energies of 22 transition metals missed by 0.4 eV per atom on average, and a compound carries its elements' errors in proportion.", "The states at the Fermi level are averaged over about 0.1 eV.", "A label such as Y1 counts that element's sites, in the structure's order.", "The formation energy is relative to hcp Y (ferromagnetic in r²SCAN, unlike the real metal; the moments lower that metal by about 40 meV per Y atom), fcc Ag and hcp Zn.", "Our list of phases has no other structure of this formula, so none was compared."], "structure": {"cell": {"a": 3.583, "b": 4.516, "c": 27.447}, "sites": [["Y", "2a", 0, 0, 0], ["Y", "4j", 0.5, 0, 0.3583], ["Ag", "4i", 0, 0, 0.2602], ["Ag", "4j", 0.5, 0, 0.0937], ["Zn", "4i", 0, 0, 0.4542], ["Zn", "4j", 0.5, 0, 0.1881]], "relaxed_in": "r²SCAN", "before_relaxation": {"source": "a calculated one from the Alexandria database", "space_group": "Immm", "cell": {"a": 3.583, "b": 4.54, "c": 27.947}, "sites": [["Y", "2a", 0, 0, 0], ["Y", "4j", 0.5, 0, 0.3593], ["Ag", "4i", 0, 0, 0.2614], ["Ag", "4j", 0.5, 0, 0.0934], ["Zn", "4i", 0, 0, 0.4547], ["Zn", "4j", 0.5, 0, 0.1874]]}}, "values": {"formation_energy_eV_per_atom": -0.299, "energy_above_hull_meV_per_atom": 64, "cohesive_energy_eV_per_atom": 3.0, "band_gap_eV": 0.0, "states_at_fermi_level_per_eV_per_atom": 0.61, "unenhanced_sommerfeld_coefficient_mJ_per_K2_per_mol_of_atoms": 1.45, "density_g_per_cm3": 7.18, "volume_Å3_per_atom": 20.19, "magnetic_order": "none", "dimensions_of_bonding": 3, "is_polar": false, "nearest_neighbours_Å": {"Zn–Zn": 2.51, "Ag–Zn": 2.59, "Y–Ag": 3.13, "Y–Zn": 3.14}, "neighbours": {"Y1": "4 Ag at 3.13 Å, 8 Zn at 3.14 Å and 2 Y at 3.58 Å", "Y2": "6 Zn (4 at 3.15 and 2 at 3.18 Å), 6 Ag (4 at 3.17 and 2 at 3.24 Å) and 2 Y at 3.58 Å", "Ag1": "4 Zn at 2.67 Å, 4 Ag at 2.94 Å and 2 Y at 3.24 Å", "Ag2": "3 Zn (1 at 2.59 and 2 at 2.61 Å) and 6 Y (2 at 3.13 and 4 at 3.17 Å)", "Zn1": "1 Zn at 2.51 Å, 2 Ag at 2.61 Å and 6 Y (4 at 3.14 and 2 at 3.18 Å)", "Zn2": "5 Ag (1 at 2.59 and 4 at 2.67 Å) and 4 Y at 3.15 Å"}, "lowest_mixture_of_other_formulas": [{"formula": "Y2Ag4Zn3", "space_group": "Fmmm", "share_of_atoms": 0.545, "formation_energy_eV_per_atom": -0.333, "structure_is_from": "Alexandria"}, {"formula": "YZn2", "space_group": "Imma", "share_of_atoms": 0.273, "formation_energy_eV_per_atom": -0.453, "structure_is_by_analogy": true}, {"formula": "YAg2", "space_group": "I4/mmm", "share_of_atoms": 0.182, "formation_energy_eV_per_atom": -0.315, "structure_is_from": "the Materials Project"}], "energy_above_that_mixture_meV_per_atom": 64}, "notes_on_the_results": {"notes": ["No lower state came from starting with parallel or opposed spins."]}, "run_times": {"relaxation_and_ground_state": ["The learned potential PET-MAD, first guess at the structure, which DFT may not use (11 atoms): 10 s on 4 vCPUs (Intel Xeon).", "r²SCAN single point, 8 runs (11 atoms): from 11 s (144 k-points, light settings) to 30 s (392 k-points) on 4 vCPUs, summing to 2.7 min.", "r²SCAN single point, 4 runs (22 atoms, spin-polarised, light settings): from 22 s to 41 s (both of those: 100 k-points) on 16 vCPUs (AMD EPYC), summing to 1.9 min.", "r²SCAN relaxation, 2 runs (11 atoms): 16 s (392 k-points, 5 steps) and 19 s (192 k-points, 7 steps) on 16 vCPUs (AMD EPYC).", "r²SCAN single point with band energies (11 atoms, 256 k-points, bands at 174 k-points): 22 s on 16 vCPUs (Intel Xeon).", "Together these used 58 vCPU-minutes."]}}